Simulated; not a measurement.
{"formula": "Cu2HgSnTeS3", "space_group": "Cm", "property": "orbital make-up of the electronic states", "method": {"name": "r²SCAN, with Löwdin's projections of the states", "program": "our DFT code", "known_error": "In our tests on 61 crystals, our DFT code and VASP agreed within 0.05 eV on a centre and 1 point on a share nine times in ten, but another choice of orbitals often changes a share by 10 to 60% of itself, and typically moves a centre by 0.1 eV, or by 0.3 for an early metal's d and 0.7 for a metal's p."}, "notes": ["Our DFT code projects the states on free atoms' orbitals, made orthogonal by Löwdin's method, and our own script averages over energy, so counts and shares are approximate.", "A shell's centre is the mean energy of the middle 80% of its filled states, over all its element's atoms, and its marks are the means around their 10% and 90% points. Its count includes its share of the bonds, so a formally empty shell has one too.", "Energies are from the Fermi level, and states are counted down to −12 eV, or −17 for Hg 5d, Sn 5s, Sn 5p, Te 5s, Te 5p and S 3p. A shell may have gaps between its marks, so its centre is a mean and needn't be a level. Weight in a distant band can pull a mark far out, and the centre too.", "Densities of states are of both spins, and are converged to about 5%, except beside narrow peaks and in dips. Those at the Fermi level are averaged over about 0.1 eV, so beside a steep edge they take in its tail.", "The rest of the states lies in shells that aren't named, such as most elements' outer s, or in no orbital, as between the atoms. Most metals' empty p shells aren't projected on, so their neighbours' counts and shares take in part of that weight.", "These states are calculated without spin–orbit coupling, which would split Hg 5d, Sn 5p and Te 5p.", "The remaining notes are on the crystal's structure and ground state.", "r²SCAN puts Cu's and Ag's filled d levels too high, so such a compound's gap is typically 0.6 to 1.1 eV too narrow, and can close."], "structure": {"cell": {"a": 8.133, "b": 8.127, "c": 6.918, "beta": 125.11}, "sites": [["Cu", "4b", 0, 0.2234, 0], ["Hg", "2a", 0.4889, 0, 0.4655], ["Sn", "2a", 0.9668, 0, 0.4674], ["Te", "2a", 0.3774, 0, 0.7744], ["S", "2a", 0.8794, 0, 0.7538], ["S", "4b", 0.3453, 0.2612, 0.1969]], "relaxed_in": "r²SCAN", "starting_structure": "a calculated one from the Open Quantum Materials Database"}, "values": {"filled_shells": {"Cu 3d": {"electrons_per_atom": 9.8, "centre_eV": -2.03, "lower_mark_eV": -3.8, "upper_mark_eV": -0.9}, "Hg 5d": {"electrons_per_atom": 10.0, "centre_eV": -7.36, "lower_mark_eV": -7.7, "upper_mark_eV": -6.0}, "Sn 5s": {"electrons_per_atom": 1.3, "centre_eV": -8.76, "lower_mark_eV": -14.4, "upper_mark_eV": -4.1}, "Sn 5p": {"electrons_per_atom": 2.0, "centre_eV": null, "lower_mark_eV": null, "upper_mark_eV": -1.8}, "Te 5s": {"electrons_per_atom": 1.8, "centre_eV": -11.74, "lower_mark_eV": -12.1, "upper_mark_eV": -6.7}, "Te 5p": {"electrons_per_atom": 4.6, "centre_eV": -3.13, "lower_mark_eV": -6.2, "upper_mark_eV": -0.7}, "S 3p": {"electrons_per_atom": 4.8, "centre_eV": -4.04, "lower_mark_eV": -6.7, "upper_mark_eV": -1.1}}, "states_at_the_fermi_level_per_eV_per_atom": 0.005, "mean_states_per_eV_per_atom_in_ranges_from_the_fermi_level": {"−1.5 to 0 eV": 0.74, "−0.3 to 0 eV": 0.18, "0 to 0.3 eV": 0.003, "0 to 1.5 eV": 0.17}, "shares_at_the_fermi_level_percent": {"Cu 3d": 40, "S 3p": 31, "Te 5p": 24, "Hg 5d": 1, "Sn 5p": 1, "the rest": 3}, "states_at_the_fermi_level_per_eV_per_atom_of_its_element": {"Cu 3d": 0.008, "Hg 5d": 0.0, "Sn 5s": 0.0, "Sn 5p": 0.0, "Te 5s": 0.0, "Te 5p": 0.01, "S 3p": 0.004}}, "ground_state": {"method": "r²SCAN", "program": "our DFT code", "energy_above_hull_meV_per_atom": 70, "magnetic_order": "none"}, "notes_on_the_results": {"notes": ["Part of Sn 5p lies far down, among the s bands, which pull its lower mark down to −13.9 eV, and can pull its centre too, which comes out at −6.05 eV, so neither is given as a value.", "Within 1.5 eV of the Fermi level the density of states, per eV and atom and averaged over about 0.1 eV, is highest (1.31) at −1.45 eV. It stays above half of that from −2.28 to −0.48 eV, which reaches beyond those 1.5 eV. Within 1.5 eV of the Fermi level it is lowest (0.002) at +0.10 eV."]}, "run_times": {"this_property": ["Our DFT code, r²SCAN single point with density of states (8 atoms, 7×7×7 k-mesh, 2,028-point k-mesh for the density of states): 61 s on 16 vCPUs (AMD EPYC)."]}}